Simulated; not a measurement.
{"formula": "Pd5AgS", "space_group": "P4/mmm", "property": "orbital make-up of the electronic states", "method": {"name": "r²SCAN, with Löwdin's projections of the states", "program": "our DFT code", "known_error": "In our tests on 61 crystals, our DFT code and VASP agreed within 0.05 eV on a centre and 1 point on a share nine times in ten, but another choice of orbitals often changes a share by 10 to 60% of itself, and typically moves a centre by 0.1 eV, or by 0.3 for an early metal's d and 0.7 for a metal's p."}, "notes": ["Our DFT code projects the states on free atoms' orbitals, made orthogonal by Löwdin's method, and our own script averages over energy, so counts and shares are approximate.", "A shell's centre is the mean energy of the middle 80% of its filled states, over all its element's atoms, and its marks are the means around their 10% and 90% points. Its count includes its share of the bonds, so a formally empty shell has one too.", "Energies are from the Fermi level, and states are counted down to −12 eV, or −17 for S 3p. A shell may have gaps between its marks, so its centre is a mean and needn't be a level. Weight in a distant band can pull a mark far out, and the centre too.", "Densities of states are of both spins, and are converged to about 5%, except beside narrow peaks and in dips. Those at the Fermi level are averaged over about 0.1 eV, so beside a steep edge they take in its tail.", "The rest of the states lies in shells that aren't named, such as most elements' outer s, or in no orbital, as between the atoms. Most metals' empty p shells aren't projected on, so their neighbours' counts and shares take in part of that weight."], "structure": {"cell": {"a": 3.948, "c": 6.955}, "sites": [["Pd", "1a", 0, 0, 0], ["Pd", "4i", 0, 0.5, 0.2942], ["Ag", "1c", 0.5, 0.5, 0], ["S", "1b", 0, 0, 0.5]], "relaxed_in": "r²SCAN", "starting_structure": "a calculated one from the Alexandria database"}, "values": {"filled_shells": {"Pd 4d": {"electrons_per_atom": 9.3, "centre_eV": -2.56, "lower_mark_eV": -4.8, "upper_mark_eV": -0.8}, "Ag 4d": {"electrons_per_atom": 9.8, "centre_eV": -3.96, "lower_mark_eV": -4.9, "upper_mark_eV": -1.6}, "S 3p": {"electrons_per_atom": 4.2, "centre_eV": -6.29, "lower_mark_eV": -7.3, "upper_mark_eV": -1.5}}, "states_at_the_fermi_level_per_eV_per_atom": 0.44, "mean_states_per_eV_per_atom_in_ranges_from_the_fermi_level": {"−1.5 to 0 eV": 1.41, "−0.3 to 0 eV": 0.55, "0 to 0.3 eV": 0.43, "0 to 1.5 eV": 0.36}, "shares_at_the_fermi_level_percent": {"Pd 4d": 56, "S 3p": 16, "Ag 4d": 5, "the rest": 23}, "states_at_the_fermi_level_per_eV_per_atom_of_its_element": {"Pd 4d": 0.34, "Ag 4d": 0.14, "S 3p": 0.48}}, "ground_state": {"method": "r²SCAN", "program": "our DFT code", "energy_above_hull_meV_per_atom": 35, "magnetic_order": "none"}, "notes_on_the_results": {"notes": ["Within 1.5 eV of the Fermi level the density of states, per eV and atom and averaged over about 0.1 eV, is highest (2.33) at −1.40 eV. Within 1.5 eV of the Fermi level it is lowest (0.29) at the upper end of that range."]}, "run_times": {"this_property": ["Our DFT code, r²SCAN single point with density of states (7 atoms, 405 k-points, 2,890-point k-mesh for the density of states): 32 s on 4 vCPUs (AMD EPYC)."]}}